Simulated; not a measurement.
{"material": "amorphous Si₅₅K₃₀B₁₅ oxide", "nominal_atomic_percent": {"B": 6.06, "K": 12.12, "O": 59.6, "Si": 22.22}, "how_its_cells_were_made": "The learned potential PET-MAD-S 1.6 cooled 6 melts of about 99 atoms (starting temperature 4200 to 4500 K) at 120 K/ps, with its pressure corrected to DFT's, to 45% of their starting temperature, and then to 300 K in a few ps. VASP, in r²SCAN+rVV10 without spin, then relaxed each glass's atoms and volume at 0 K. Springs kept the hot anions from pairing. So fast a quench leaves more disorder than a real glass has, and the composition may really crystallise or unmix.", "caution": "Some of these results are doubtful; see the notes after them.", "cell": "Number 1 of 6. One cell's values scatter about the glass's.", "atoms_in_the_cell": {"B": 6, "K": 12, "O": 59, "Si": 22}, "structure": {"method": "A learned potential's quench, last relaxed in r²SCAN+rVV10 by our DFT code.", "cubic_cell_side_angstrom": 11.466, "positions_angstrom": {"B": [[2.85, 9.8, 1.26], [1.72, 7.54, 11.21], [6.27, 9.32, 6.54], [3.79, 5.65, 11.3], [0.4, 9.27, 1.1], [5.13, 10.5, 2.07]], "K": [[6.86, 6.27, 8.26], [10.46, 4.3, 9.44], [6.97, 11.09, 9.22], [2.41, 2.43, 6.86], [0.74, 1.17, 3.96], [9.03, 9.19, 5.16], [4.68, 6.09, 5.33], [6.11, 0.91, 4.81], [9.58, 2.12, 7.08], [5.22, 8.39, 11.11], [8.61, 11.06, 2.39], [1.25, 7.93, 3.94]], "O": [[8.79, 3.41, 0.36], [10.93, 8.92, 7.05], [4.07, 0.52, 9.85], [0.11, 10.13, 4.81], [2.92, 10.09, 11.37], [10.45, 3.45, 2.96], [1.03, 4.96, 3.53], [6.08, 10.44, 2.96], [1.66, 9.41, 1.8], [2.33, 4.93, 8.46], [7.24, 1.35, 0.61], [10.85, 8.72, 1.96], [2.73, 2.73, 2.18], [8.99, 5.18, 7.28], [8.78, 7.61, 2.86], [0.64, 3.86, 1.06], [9.53, 1.24, 4.32], [8.5, 5.18, 2.41], [9.72, 0.91, 0.23], [6.87, 10.44, 6.59], [7.97, 2.72, 2.82], [1.68, 11.39, 9.3], [2.0, 9.65, 6.67], [5.76, 8.18, 6.5], [0.63, 8.08, 0.06], [2.93, 4.66, 0.29], [10.6, 11.19, 9.46], [3.95, 9.7, 2.06], [4.95, 2.36, 11.39], [2.34, 2.2, 11.13], [1.15, 8.71, 8.99], [3.58, 9.6, 8.9], [2.83, 7.34, 7.54], [0.36, 3.31, 5.62], [9.19, 7.35, 0.27], [0.21, 0.04, 7.13], [10.85, 6.05, 1.87], [5.28, 2.0, 2.46], [6.28, 6.4, 2.91], [9.06, 9.9, 11.08], [10.6, 5.68, 5.14], [8.31, 1.89, 9.61], [0.22, 2.13, 8.73], [1.67, 5.67, 5.92], [7.4, 8.28, 9.89], [2.82, 6.99, 10.96], [8.82, 3.7, 5.07], [6.44, 4.3, 1.23], [10.01, 8.02, 9.38], [0.29, 6.53, 8.03], [3.88, 3.0, 9.08], [3.8, 2.39, 4.62], [0.04, 10.46, 0.43], [4.83, 4.88, 7.47], [8.04, 6.18, 4.91], [4.44, 5.44, 10.07], [5.15, 11.35, 0.93], [4.64, 6.18, 0.88], [4.5, 4.48, 3.01]], "Si": [[3.0, 10.78, 9.91], [10.27, 11.0, 11.02], [1.78, 6.08, 7.49], [11.42, 4.59, 2.35], [8.84, 8.37, 10.49], [2.17, 3.37, 0.8], [3.77, 2.05, 10.35], [0.31, 0.58, 8.7], [7.86, 6.35, 3.32], [5.43, 5.33, 1.98], [5.68, 1.41, 1.01], [4.04, 2.88, 3.16], [0.43, 10.1, 6.34], [9.26, 2.71, 3.86], [0.52, 4.77, 5.11], [9.95, 7.4, 1.69], [8.51, 1.91, 11.16], [9.13, 5.18, 5.73], [2.46, 8.84, 8.0], [3.96, 4.62, 8.73], [7.93, 3.85, 1.67], [11.24, 8.05, 8.39]]}}, "density": {"method": "The volume that VASP's r²SCAN+rVV10 gave after the learned potential's quench.", "known_error": "It was 4% from the measured density (root mean square) in 45 oxide glasses and dense films.", "g_per_cm3": 2.31}, "thermal_conductivity": {"method": "Calculated by the harmonic theory of Allen and Feldman, in r²SCAN+rVV10 without spin, by our plane-wave PAW DFT code. That relaxed the cell's atoms again at its volume, to 0.003 eV/Å, and found its force constants by perturbation theory, at 500 eV and Γ. They were interpolated to 4×4×4 wavevectors, with the long-ranged forces of the Born charges. A mode's diffusivity sums its couplings to the others by the heat flux, and we gave that sum's delta function a Gaussian's standard deviation of 1.3 meV, which is four spacings of the lower half of the modes. The modes have Bose–Einstein statistics, and the structure is frozen at every temperature. Anharmonicity, the long free paths of sound waves, any electrons' heat and a film's interfaces are left out.", "known_error": "It usually reads low, and it failed its check on films. For about 55 bulk oxide glasses at room temperature, it gave a median 0.8 of the measured value, and 0.65 to 1.1 for eight in ten. About a quarter of those were measured as diffusivities, which we multiplied by our own heat capacities. For 19 oxide and nitride films the median was 0.8 too, but that range was 0.5 to 1.6, and it predicted the changes between one laboratory's films no better than assuming none. In–Zn and In–Ga–Zn oxides read 0.45 to 0.75, and no oxide of Hf or Zr could be checked. Other temperatures are nearly unchecked, and the cold values can be much lower still, as Si₃N₄'s was at 100 K.", "at_300_k_w_per_m_k": 0.541, "along_x_y_and_z_at_300_k_w_per_m_k": [0.55, 0.576, 0.496], "by_temperature_w_per_m_k": {"100 K": 0.302, "150 K": 0.393, "200 K": 0.457, "250 K": 0.504, "300 K": 0.541, "400 K": 0.593, "500 K": 0.627, "600 K": 0.65}}, "dielectric_response": {"method": "Perturbation theory in r²SCAN+rVV10 by our DFT code, on a shifted 2×2×2 mesh, with the ions' part from the harmonic modes at Γ. One soft mode can dominate that part in a cell.", "known_error": "These weren't themselves checked against measurements. In 356 oxide cells both constants were a median 2% above those of a method in VASP, whose static constant erred by about 25% against measured oxides. That one was 1.6 to 1.8 times too high for five of nine films with much La or Zr, and only 0.4 to 0.6 of the four highest measured constants, those of Nb₂O₅, SrTa₂O₆, LaLuO₃ and a bismuth borate.", "electronic_dielectric_constant": 2.22, "static_dielectric_constant": 6.1, "mean_born_charges_e": {"B": 2.06, "K": 1.18, "O": -1.58, "Si": 3.03}}, "notes_on_the_results": {"caution": ["In this cell, as last relaxed in r²SCAN+rVV10 by our DFT code, boron has only two neighbours within 2 Å at 2 of 6 sites. The learned potential's fast quench often leaves such atoms, which a real glass needn't have. In r²SCAN+rVV10, cells with them typically have a harmonic mode at 1,800 to 2,100 cm⁻¹, which cells without them lack."]}, "run_times": ["r²SCAN+rVV10 relaxation, perturbation theory with a field and Allen–Feldman sums in our DFT code (99 atoms): 383 s on 16 vCPUs (AMD EPYC)."]}